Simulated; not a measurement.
{"formula": "RhPt7", "space_group": "Fm-3m", "property": "magnetic ground state among collinear orders", "method": {"name": "r²SCAN", "program": "dft", "known_error": "On metals with no moment on V to Ni or in an f shell in our tests, it told rightly whether a magnet has a net moment or is an antiferromagnet in 4 of 7, gave moments to 7 of 18 that have no magnetic order, and made weak magnets' moments several times too large. Its competing phases and elements may have used any of our builds. Put on one zero, their energies agreed within 0.13 meV per atom in nine of ten, but about one magnetic run in fifty ended in another state."}, "notes": ["The moments are spins alone, and a site's is that within a sphere whose radius is about 0.4 of its atom's shortest bond.", "A label such as Pt1 counts that element's sites, in the structure's order."], "caution": "Some of these results are doubtful; see the notes after them.", "values": {"magnetic_order": "ferromagnetic", "kind_of_order_is_decided_in_this_method": true, "net_moment_μB_per_formula_unit": 3.25, "magnetisation_T": 0.31, "site_moments_μB": {"Rh": 0.8, "Pt1": 0.34, "Pt2": 0.37}, "spin_polarisation_at_fermi_level_percent": -12, "list_of_orders": [{"order": "parallel spins", "energy_meV_per_magnetic_atom": -1.5}, {"order": "no moments", "energy_meV_per_magnetic_atom": 1.7}]}, "structure": {"cell": {"a": 7.855}, "sites": [["Rh", "4a", 0, 0, 0], ["Pt", "4b", 0.5, 0.5, 0.5], ["Pt", "24d", 0, 0.25, 0.25]], "relaxed_in": "r²SCAN", "starting_structure": "a calculated one from the Open Quantum Materials Database"}, "ground_state": {"method": "r²SCAN", "program": "dft", "energy_above_hull_meV_per_atom": 9}, "notes_on_the_results": {"notes": ["By their coarse meshes of k-points, the list's energies can be several meV off.", "The polarisation is averaged over about 0.1 eV, and is negative since it favours the minority spin.", "DFT often gives a metal weak moments that the real one lacks, so this one's may not be real.", "This is the lowest state found from ten collinear starts. The list's distances and energies, per Rh, are from rougher runs with fewer k-points, on the structure relaxed from parallel spins. With the full k-points, and relaxed only where that promised a gain, the best other state lies 34 meV per Rh higher. Most of the moment lies outside the spheres of the atoms that count as magnetic, so these energies aren't couplings between those atoms' spins.", "Its bands and formation energy have no values with spin–orbit coupling, since the further runs for that didn't find the crystal's magnetic state again.", "The ground state leaves out spin–orbit coupling, which is strong on Rh, and can change or remove the moments, and with them the order and any gap."]}}